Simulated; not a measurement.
{"formula": "Zr2ZnIn", "space_group": "P4/mmm", "property": "relaxed structure and formation energy", "method": {"name": "r²SCAN", "program": "dft", "known_error": "On alloys and other crystals with few anions or none in our tests, it missed measured formation enthalpies by 0.05 eV per atom and volumes by 1.5% on average. Its competing phases and elements may have used any of our builds. Put on one zero, their energies agreed within 0.13 meV per atom in nine of ten, but about one magnetic run in fifty ended in another state."}, "notes": ["A learned potential took the relaxation's first steps, and DFT finished it. No distortion of lower symmetry was looked for, except any that an order of spins or orbitals brings, so the crystal may be unstable against one.", "The hull is built from a list of measured and predicted phases of these elements, in the same method. Most of those were relaxed by a learned potential and then loosely by DFT, which in a few left the potential's cell as it was.", "In our tests the cohesive energies of 22 transition metals missed by 0.4 eV per atom on average, and a compound carries its elements' errors in proportion.", "The states at the Fermi level are averaged over about 0.1 eV.", "The formation energy is relative to ω-Zr (lower in r²SCAN than its usual form), hcp Zn and tetragonal In.", "Our list of phases has no other structure of this formula, so none was compared."], "values": {"formation_energy_eV_per_atom": -0.348, "energy_above_hull_meV_per_atom": 40, "cohesive_energy_eV_per_atom": 4.16, "band_gap_eV": 0.0, "states_at_fermi_level_per_eV_per_atom": 0.88, "unenhanced_sommerfeld_coefficient_mJ_per_K2_per_mol_of_atoms": 2.07, "density_g_per_cm3": 7.49, "volume_Å3_per_atom": 20.1, "magnetic_order": "none", "list_of_orders": [{"order": "parallel spins (0.2 μB on Zr)", "energy_meV_per_magnetic_atom": -1.3}, {"order": "no moments", "energy_meV_per_magnetic_atom": 0}], "dimensions_of_bonding": 3, "is_polar": false, "nearest_neighbours_Å": {"Zr–Zn": 2.9, "In–In": 3.1}, "neighbours": {"Zr": "4 Zn at 2.90 Å, 4 Zr at 3.10 Å and 4 In at 3.16 Å [cuboctahedron]", "Zn": "8 Zr at 2.90 Å and 4 Zn at 3.10 Å [cuboctahedron]", "In": "4 In at 3.10 Å and 8 Zr at 3.16 Å [cuboctahedron]"}, "lowest_mixture_of_other_formulas": [{"formula": "Zr5ZnIn3", "space_group": "P6_3/mcm", "share_of_atoms": 0.75, "formation_energy_eV_per_atom": -0.392, "structure_is_by_analogy": true}, {"formula": "ZrZn2", "space_group": "Fd-3m", "share_of_atoms": 0.25, "formation_energy_eV_per_atom": -0.374, "structure_is_from": "the Materials Project"}], "energy_above_that_mixture_meV_per_atom": 40}, "structure": {"cell": {"a": 3.098, "c": 8.377}, "sites": [["Zr", "2g", 0, 0, 0.2278], ["Zn", "1c", 0.5, 0.5, 0], ["In", "1d", 0.5, 0.5, 0.5]], "relaxed_in": "r²SCAN", "before_relaxation": {"source": "a calculated one from the Alexandria database", "space_group": "P4/mmm", "cell": {"a": 3.074, "c": 8.634}, "sites": [["Zr", "2g", 0, 0, 0.2268], ["Zn", "1c", 0.5, 0.5, 0], ["In", "1d", 0.5, 0.5, 0.5]]}}, "notes_on_the_results": {"notes": ["This is the lowest state found from 14 collinear starts. The list's distances and energies, per Zr, are from rougher runs with fewer k-points, on the structure relaxed from parallel spins. With the two compared states relaxed and with the full k-points, the lowest of them loses its moments."]}, "run_times": {"relaxation_and_ground_state": ["The learned potential PET-MAD, first guess at the structure, which DFT may not use (4 atoms): 21 s on 4 vCPUs (AMD EPYC).", "r²SCAN single point, 29 runs: from 6 s (4 atoms, 384 k-points, light settings) to 22 s (8 atoms, 256 k-points, spin-polarised, light settings) on 4 vCPUs (AMD EPYC), summing to 5.9 min.", "r²SCAN single point, 2 runs (16 atoms, 96 k-points, spin-polarised, light settings): 8 to 11 s each on 16 vCPUs (AMD EPYC).", "r²SCAN relaxation (4 atoms, 432 k-points, 10 steps): 21 s on 4 vCPUs (AMD EPYC).", "r²SCAN relaxation, 5 runs (4 atoms, 2,560 k-points, 7 steps): from 10 s to 32 s (spin-polarised) on 16 vCPUs (AMD EPYC), summing to 2.2 min.", "r²SCAN single point with band energies (4 atoms, 588 k-points, bands at 256 k-points): 12 s on 4 vCPUs (AMD EPYC).", "Together these used 67 vCPU-minutes."]}}